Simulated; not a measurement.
{"formula": "ZnNbF6", "space_group": "C2/m", "property": "phonon spectrum", "method": {"name": "harmonic phonons by finite displacements in r²SCAN", "program": "Our DFT code for the forces and phonopy 4.13 for the interpolation, with our own scripts for the force constants and sums", "known_error": "In our tests of r²SCAN, 11 of 136 crystals with a measured structure had an imaginary mode, and in 7 crystals whose lowest mode was at 20i to 73i cm⁻¹, VASP's lay within 9 cm⁻¹ of it."}, "notes": ["The force constants are from frozen waves at 6 distinct wavevectors, on a superlattice that is at least 10 Å across.", "The LO–TO splitting is from Born charges and ε∞ found by perturbation theory in our DFT code with PBEsol+U, on the crystal as relaxed in PBEsol+U, with a U of 3.5 eV on Nb, so the longitudinal modes and the highest frequency are less sure than the rest.", "The optical frequencies at Γ are without the shift of the longitudinal modes.", "The zone's boundary is listed only where a wave doubles the cell.", "The dispersion's lines are in the reciprocal axes of the conventional cell, and run from Γ up to the wave that doubles the primitive cell. A point with * is interpolated, which is least sure for the lowest branches, and can make a real mode imaginary. At ζ = 0 the longitudinal modes have their shift for that direction.", "A negative frequency is an imaginary one.", "Wavevectors q are in the reciprocal axes of the conventional cell.", "The remaining notes are on the crystal's structure and ground state.", "r²SCAN can choose the wrong magnetic order, or give one to a crystal that really has none."], "caution": "Some of these results are doubtful; see the notes after them.", "values": {"has_imaginary_modes": true, "most_imaginary_frequency_cm-1": -30, "most_imaginary_at": "q = (1, 0, 0)", "highest_frequency_cm-1": 672, "optical_frequencies_at_gamma_cm-1": [-21, 107, 122, 130, 155, 170, 181, 184, 193, 199, 206, 250, 258, 271, 276, 330, 448, 498, 514, 534, 653], "highest_longitudinal_frequency_at_gamma_cm-1": 671, "frequencies_at_zone_boundary_cm-1": {"q = (1, 0, 0)": [-30, 44, 62, 89, 118, 126, 139, 161, 162, 172, 176, 184, 188, 209, 217, 256, 289, 295, 348, 517, 528, 543, 556, 636], "q = (1/2, 1/2, 1/2)": [50, 57, 85, 122, 123, 126, 140, 146, 151, 173, 186, 194, 210, 220, 238, 279, 298, 340, 402, 502, 522, 552, 555, 619], "q = (0, 0, 1/2)": [50, 76, 85, 95, 98, 130, 141, 141, 169, 184, 193, 231, 236, 239, 241, 252, 266, 309, 359, 458, 494, 497, 636, 650], "q = (1/2, 1/2, 0)": [53, 63, 76, 97, 114, 123, 146, 147, 165, 185, 205, 213, 233, 241, 242, 253, 285, 302, 339, 462, 477, 486, 639, 665], "q = (1, 0, 1/2)": [74, 81, 88, 97, 101, 123, 133, 142, 174, 178, 205, 216, 223, 223, 239, 270, 286, 292, 322, 469, 488, 501, 638, 641]}, "dispersion_cm-1": {"(ζ, 0, 0)": {"ζ = 0": [-21, 0, 0, 0, 107, 123, 130, 155, 170, 182, 193, 199, 206, 213, 250, 258, 276, 287, 333, 448, 514, 534, 625, 653], "ζ = 1/4*": [-26, 10, 20, 55, 101, 122, 134, 160, 165, 172, 183, 195, 202, 243, 249, 251, 280, 290, 318, 454, 514, 534, 618, 652], "ζ = 1/2*": [-29, 31, 33, 99, 100, 121, 141, 146, 163, 163, 172, 192, 207, 230, 251, 269, 285, 293, 301, 472, 517, 536, 600, 647], "ζ = 3/4*": [-30, 42, 53, 110, 111, 119, 137, 145, 165, 166, 174, 186, 203, 216, 232, 256, 288, 295, 331, 499, 523, 541, 574, 640], "ζ = 1": [-30, 44, 62, 89, 118, 126, 139, 161, 162, 172, 176, 184, 188, 209, 217, 256, 289, 295, 348, 517, 528, 543, 556, 636]}, "(0, ζ, 0)": {"ζ = 0": [-21, 0, 0, 0, 107, 122, 139, 166, 170, 181, 184, 193, 206, 244, 250, 258, 271, 277, 330, 448, 498, 514, 653, 671], "ζ = 1/4*": [16, 44, 54, 75, 97, 122, 148, 155, 175, 183, 183, 207, 230, 235, 253, 254, 269, 291, 334, 450, 494, 504, 647, 672], "ζ = 1/2*": [46, 68, 75, 92, 114, 132, 135, 167, 168, 188, 197, 209, 220, 220, 241, 251, 274, 330, 350, 463, 473, 506, 636, 662], "ζ = 3/4*": [30, 63, 75, 90, 101, 131, 140, 162, 165, 186, 192, 196, 202, 222, 244, 257, 282, 286, 344, 495, 506, 514, 606, 643], "ζ = 1": [-30, 44, 62, 89, 118, 126, 139, 161, 162, 172, 176, 184, 188, 209, 217, 256, 289, 295, 348, 517, 528, 543, 556, 636]}, "(0, 0, ζ)": {"ζ = 0": [-21, 0, 0, 0, 107, 130, 137, 155, 170, 181, 193, 199, 206, 211, 250, 258, 276, 285, 334, 448, 501, 534, 641, 653], "ζ = 1/8*": [17, 26, 32, 37, 105, 125, 140, 151, 169, 176, 195, 202, 217, 224, 248, 262, 275, 282, 331, 449, 500, 530, 640, 653], "ζ = 1/4*": [37, 53, 61, 69, 96, 127, 145, 150, 160, 172, 205, 210, 220, 240, 243, 268, 276, 297, 324, 453, 499, 519, 637, 653], "ζ = 3/8*": [45, 71, 85, 87, 90, 131, 142, 148, 158, 179, 205, 222, 224, 237, 253, 256, 267, 314, 340, 457, 498, 503, 636, 652], "ζ = 1/2": [50, 76, 85, 95, 98, 130, 141, 141, 169, 184, 193, 231, 236, 239, 241, 252, 266, 309, 359, 458, 494, 497, 636, 650]}}, "density_of_states": {"bin_width_cm-1": 40, "percent_of_modes": [2, 8, 11, 13, 11, 13, 9, 6, 3, 1, 0, 4, 6, 2, 1, 5, 3], "percent_imaginary": 0.3}, "mean_frequency_cm-1": null, "zero_point_energy_meV_per_atom": null, "vibrational_entropy_J_per_K_mol_atoms": null, "isochoric_heat_capacity_J_per_K_mol_atoms": null}, "structure": {"cell": {"a": 9.069, "b": 5.757, "c": 5.302, "beta": 123.26}, "sites": [["Zn", "2a", 0, 0, 0], ["Nb", "2d", 0, 0.5, 0.5], ["F", "4i", 0.2528, 0, 0.1318], ["F", "8j", 0.0538, 0.2495, 0.3091]], "relaxed_in": "r²SCAN", "starting_structure": "a calculated one from the Open Quantum Materials Database"}, "ground_state": {"method": "r²SCAN", "program": "our DFT code", "energy_above_hull_meV_per_atom": 24, "magnetic_order": "ferromagnetic", "kind_of_order_is_decided_in_this_method": false}, "notes_on_the_results": {"notes": ["There are imaginary modes at 2 of the 6 wavevectors that were calculated. The lowest calculated mode is 30i cm⁻¹ at the zone-boundary point q = (1, 0, 0). It has 100% of its kinetic energy on F. F moves furthest. So the crystal would distort at 0 K, unless zero-point motion prevents it. Heat can make such a structure stable, which harmonic phonons can't show.", "The sums over the modes don't count as values, since they need every mode to be real. With every imaginary mode, which is 0.3% of all, taken as a real one of the same size, the sums over the zone give a mean frequency of 258 cm⁻¹, a zero-point energy of 48.0 meV per atom, and at 298 K an entropy of 27.4 and a heat capacity of 21.3 J/(K·mol of atoms). The lowest gap in the spectrum runs from 407 to 448 cm⁻¹.", "The forces are those of its calculated ferromagnetic order at 0 K.", "The remaining notes are on the crystal's structure and ground state.", "The crystal's relaxation began in space group Fm-3m with 8 atoms in the primitive cell, and didn't keep that symmetry.", "The magnetic order is undecided, since the lowest states are too close to rank with confidence.", "The gap depends on the order: in r²SCAN and on the same k-points, another state, with opposed spins and no net moment, has a gap that is 0.08 eV wider.", "Without a U, the gap in r²SCAN of a compound with moments on an open d shell can be several times too narrow."]}, "run_times": {"this_property": ["Our DFT code, r²SCAN single point, 69 runs (spin-polarised): from 11 s (8 atoms, 480 k-points) to 1.8 min (16 atoms, 240 k-points) on 16 vCPUs, summing to 47 min.", "Our DFT code, PBEsol+U single point, 3 runs (spin-polarised): from 13 s (8 atoms, 7×7×7 k-mesh) to 34 s (32 atoms, 24 k-points) on 4 vCPUs (AMD EPYC), summing to 67 s.", "Our DFT code, PBEsol+U single point (32 atoms, 96 k-points, spin-polarised): 29 s on 16 vCPUs (AMD EPYC).", "Our DFT code, PBEsol+U search for the lowest filling of the orbitals (32 atoms, 9 k-points, spin-polarised, light settings): 3.5 min on 4 vCPUs (AMD EPYC).", "Our DFT code, PBEsol+U relaxation (32 atoms, 24 k-points, spin-polarised, 8 steps): 32 s on 16 vCPUs (AMD EPYC).", "Our DFT code, PBEsol+U single point with band energies (8 atoms, 7×7×7 k-mesh, bands at 142 k-points, spin-polarised): 10 s on 16 vCPUs (AMD EPYC).", "Our DFT code, PBEsol+U single point with band energies (8 atoms, 7×7×7 k-mesh, bands at 30 k-points, spin-polarised): 16 s on 4 vCPUs (AMD EPYC).", "Our DFT code, PBEsol+U DFPT permittivity and Born charges with their ground state (8 atoms, 5×5×5 k-mesh, further k-points of its own for the field's response, spin-polarised): 24 s on 16 vCPUs (AMD EPYC).", "phonopy, phonon spectrum and thermal properties from given force constants (8 atoms): 3 s on 4 vCPUs (AMD EPYC).", "phonopy, phonon density of states from given force constants (8 atoms): 3 s on 4 vCPUs (AMD EPYC).", "phonopy, phonon dispersion from given force constants (8 atoms): 2 s on 4 vCPUs (AMD EPYC).", "Together these used 13 vCPU-hours."]}}